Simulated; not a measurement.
{"formula": "MnPtSnO6", "space_group": "P4_2nm", "property": "lattice thermal conductivity", "of": {"temperature_K": 600}, "method": {"name": "the phonons' Boltzmann equation with three-phonon, four-phonon and isotope scattering but none by spins, and wave-like tunnelling between branches, on forces from r²SCAN+U", "program": "The DFT code, phono3py 4.13 and FourPhonon 1.3, with our own scripts for the force constants", "known_error": "Our test against measurement left out runs that failed such a check."}, "notes": ["The crystal is taken as perfectly ordered, and any mixing of its elements on one kind of site, as in a solid solution, would usually lower the conductivity, and greatly if their masses differ widely.", "An element's sites are numbered in the order in which the structure lists them.", "Wavevectors q are in the reciprocal axes of the conventional cell.", "The values leave out spin–orbit coupling.", "The remaining notes are on the crystal's structure and ground state.", "In our tests on oxides, the gap in r²SCAN with a U missed measured ones by 0.5 eV on average, and was about as often too wide as too narrow.", "r²SCAN+U can choose the wrong magnetic order, or give one to a crystal that really has none."], "caution": "Some of these results are doubtful; see the notes after them.", "values": {"conductivity_W_per_m_K": null}, "structure": {"cell": {"a": 4.567, "c": 9.283}, "sites": [["Mn", "2a", 0, 0, 0], ["Pt", "2a", 0, 0, 0.3345], ["Sn", "2a", 0, 0, 0.6676], ["O", "4c", 0.1839, 0.1839, 0.1597], ["O", "4c", 0.1915, 0.1915, 0.8413], ["O", "4c", 0.202, 0.202, 0.4993]], "relaxed_in": "r²SCAN+U (U = 1.7 eV on Mn)", "starting_structure": "a calculated one from the Alexandria database"}, "ground_state": {"method": "r²SCAN+U", "program": "dft", "energy_above_hull_meV_per_atom": 44, "magnetic_order": "antiferromagnetic"}, "notes_on_the_results": {"notes": ["The conductivity isn't settled, since the fitted force constants miss the harmonic forces by 22.1%, where the limit is 15%. That is a failure of the fit, which in a magnet or a metal can come of the electrons changing their state as the atoms move.", "The solution itself came to 8.76 W/(m K), as a mean over directions. That and the figures below may be far off, and count as no values. The force constants were fitted to the forces in 40 randomly displaced supercells, with Born charges found by perturbation theory with PBEsol+U, on the crystal as relaxed in that, with a U of 3.9 eV on Mn.", "By direction, the solution came to 8.31 W/(m K) in the plane of a and b, and 9.68 along c.", "The forces are those of the antiferromagnetic state that was calculated, at 0 K. Its spins then have less symmetry than the crystal, so the fit averages the force constants over their domains, and misses the harmonic forces by 22.1%. Heat that the spins carry is left out, and so is their scattering of phonons. That scattering would lower the lattice's part, above all where the spins are disordered. In our test at 300 K, MnF₂, MnO and MnTe, and NiO and Fe₂O₃ with a U, came out at 0.7 to 1.4 times their measured conductivities, but Cr₂O₃ at 3.4 times.", "The heat capacity is 3.49 MJ/(m³ K). In displacements as large as classical thermal motion's, the cubic forces are 18% of the harmonic ones. The strongest bonds set that figure, which says little of a loosely held atom. Over all the modes, most of which carry little heat, the phonons' widths are on average 1.5% of their frequencies. Four-phonon collisions make 15% of the scattering of those that carry the heat.", "Half of the heat is carried by phonons below 95 cm⁻¹, and nine tenths below 187, in a spectrum that reaches 785 and whose widest gap runs from 377 to 511. Half is carried by free paths of over 23 nm, in modes that hold 1.6% of the heat capacity. Half is carried by phonons that are faster than 3.4 km/s, and half by those that live longer than 6.5 ps. These medians follow whichever modes still carry the heat, so more scattering can raise them.", "By frequency, in steps of 50 cm⁻¹ from zero, the shares of the heat are 16, 38, 29, 7, 3 and 2%, with 4% above 300. By branch, counted from the lowest at each wavevector, the first 6 carry 27, 25, 9, 8, 5 and 9%, and the other 48 together 16%.", "These are the 8 modes with the largest shares of the heat on this mesh of 405 wavevectors, each with its number of equivalent wavevectors, its frequency, speed and lifetime, and their joint share: branch 1 at q = (1/9, 0, 0), ×4, 30 cm⁻¹, 3.7 km/s, 44 ps, 3.1%; branch 2 at q = (1/9, 1/9, 1/5), ×8, 58 cm⁻¹, 4.2 km/s, 19 ps, 2.5%; branch 6 at q = (1/9, 0, 2/5), ×8, 119 cm⁻¹, 6.5 km/s, 8.0 ps, 2.4%; branch 2 at q = (1/9, 0, 1/5), ×8, 49 cm⁻¹, 4.6 km/s, 13 ps, 2.3%; branch 2 at q = (0, 0, 1/5), ×2, 27 cm⁻¹, 3.7 km/s, 77 ps, 2.3%; branch 2 at q = (2/9, 1/9, 1/5), ×16, 79 cm⁻¹, 4.1 km/s, 11 ps, 2.2%; branch 2 at q = (1/9, 1/9, 0), ×4, 43 cm⁻¹, 3.6 km/s, 37 ps, 2.0%; branch 4 at q = (1/9, 1/9, 1/5), ×8, 96 cm⁻¹, 6.2 km/s, 6.3 ps, 1.9%. The modes nearest Γ also stand for the longer waves that the mesh misses, so their shares, and those of the lowest frequencies, depend on the mesh.", "It would be 19% higher without four-phonon scattering, 1% higher with one isotope of each element, and 2% lower by relaxation times, which treat every collision as resisting the flow. Tunnelling between modes gives 7% of it, or 0.59 W/(m K), which is left out of the shares of the heat above. Our own correction for the longest sound waves, which phono3py's mesh samples poorly, gives 9% of the conductivity. In grains of 100 nm, whose walls scatter every phonon, it is 6.64 W/(m K), or 76% as much. That includes 0.58 W/(m K) of tunnelling, which was calculated again with the walls' scattering added to the modes' widths. Of the heat in those grains, tunnelling aside, half is carried below 105 cm⁻¹ and nine tenths below 220, and the lowest three branches carry 55%. With tunnelling, the conductivity within such a grain is 6.55 W/(m K) along a, 6.55 along b and 6.83 along c. Tunnelling isn't calculated again for the mean values without four-phonon scattering and with one isotope of each element, but is held at 0.59 W/(m K).", "By the fitted force constants, the lowest optical mode at Γ is 45 cm⁻¹, moving the atoms mostly perpendicular to c, with 100% of its kinetic energy on O (35% on O3 and 35% on O1); and the lowest mode of the waves that double the cell, at Z, is 63 cm⁻¹, moving the atoms mostly perpendicular to c, with 40% of its kinetic energy on Pt, 29% on Sn, 20% on O and 11% on Mn. A mode can be low because its atoms are heavy, so these shares needn't show which atom is held most loosely.", "A separate calculation of its harmonic spectrum, by frozen waves, found no imaginary mode at its own wavevectors."]}, "run_times": {"this_property": ["Drawing of randomly displaced supercells: 3 s on 4 vCPUs (AMD EPYC).", "r²SCAN+U single point, 44 runs (spin-polarised): from 45 s (108 atoms, 2×2×2 k-mesh) to 4.7 min (180 atoms, 2×2×2 k-mesh) on 16 vCPUs (AMD EPYC), summing to 67 min.", "PBEsol+U single point, 6 runs (36 atoms, 24 k-points, spin-polarised): 41 to 64 s each on 4 vCPUs (AMD EPYC), summing to 5.7 min.", "PBEsol+U single point, 2 runs (36 atoms, 96 k-points, spin-polarised): 31 to 42 s each on 16 vCPUs (AMD EPYC).", "PBEsol+U search for the lowest filling of the orbitals (36 atoms, 8 k-points, spin-polarised, light settings): 42 s on 4 vCPUs (AMD EPYC).", "PBEsol+U relaxation (36 atoms, 60 k-points, spin-polarised, 9 steps): 98 s on 16 vCPUs (AMD EPYC).", "PBEsol+U single point with band energies, 3 runs (36 atoms, 96 k-points, spin-polarised): from 51 s (bands at 27 k-points) to 2.1 min (bands at 130 k-points) on 16 vCPUs (AMD EPYC), summing to 3.8 min.", "PBEsol+U DFPT permittivity and Born charges with their ground state (36 atoms, 96 k-points, further k-points of its own for the field's response, spin-polarised): 4.6 min on 16 vCPUs (AMD EPYC).", "phono3py and FourPhonon, phonon Boltzmann transport with three-phonon scattering and randomly sampled four-phonon processes, after a fit of force constants to given forces (18 atoms, 405 three-phonon q-points): 3.2 min on 16 vCPUs (AMD EPYC).", "Together these used 22 vCPU-hours."]}}